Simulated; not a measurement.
{"formula": "Ag2HfF6", "space_group": "P4_2/mnm", "property": "electric field gradients and quadrupole couplings", "method": {"name": "r²SCAN", "program": "dft", "known_error": "In our tests on 74 crystals, 83 quadrupole couplings of various elements lay typically 10% from the measured ones, and within 25% four times in five, though small ones can be far off."}, "notes": ["The gradients are for atoms at rest. Vzz is the tensor's principal value of largest size. A coupling is the size of eQVzz/h, for the isotope's tabulated quadrupole moment Q (Stone, IAEA, INDC(NDS)-0833, 2021). A site's number counts its element's sites in the structure's order.", "Spin–orbit coupling is left out, which can move the gradients at and beside Hf. In our tests it moved some heavy elements' by next to nothing, and Bi's in Bi₂Se₃ by over half.", "The remaining notes are on the crystal's structure and ground state.", "r²SCAN puts Cu's and Ag's filled d levels too high, so such a compound's gap is typically 1 to 2 eV too narrow, and can close."], "caution": "Some of these results are doubtful; see the notes after them.", "structure": {"cell": {"a": 5.301, "c": 10.68}, "sites": [["Ag", "4e", 0, 0, 0.3373], ["Hf", "2a", 0, 0, 0], ["F", "4f", 0.267, 0.267, 0], ["F", "8j", 0.3164, 0.3164, 0.3631]], "relaxed_in": "r²SCAN", "starting_structure": "a calculated one from the Alexandria database"}, "values": {"sites": {"Ag": {"Vzz_1e21_V_per_m2": -3.03, "asymmetry": 0.84}, "Hf": {"Vzz_1e21_V_per_m2": 6.97, "asymmetry": 0.35, "Vzz_axis": "at right angles to c", "isotope": "177Hf", "quadrupole_coupling_size_MHz": 568, "highest_NQR_line_MHz": 120}, "F1": {"Vzz_1e21_V_per_m2": 3.95, "asymmetry": 0.88}, "F2": {"Vzz_1e21_V_per_m2": -3.99, "asymmetry": 0.86}}}, "ground_state": {"method": "r²SCAN", "program": "dft", "energy_above_hull_meV_per_atom": 49, "magnetic_order": "none"}, "notes_on_the_results": {"notes": ["Where the asymmetry is near 1, Vzz's sign and axis say little.", "The remaining notes are on the crystal's structure and ground state.", "The crystal lies 49 meV per atom above another structure of this formula, one built by analogy with a form of K₂HfF₆, in space group C2/c."]}, "run_times": {"this_property": ["r²SCAN single point with electric field gradients (18 atoms, 128 k-points): 20 s on 4 vCPUs (AMD EPYC)."]}}